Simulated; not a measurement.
{"formula": "Ag5Rh2F12", "space_group": "C2/m", "property": "band gap", "method": {"name": "HSE06, without phonons or spin–orbit coupling", "program": "dft", "known_error": "We have no test on such magnets, and in our tests on 44 magnetic insulators of 3d metals HSE06 missed the measured gap by 0.7 eV on average."}, "notes": ["Whether the gap is direct is judged in the zone of the magnetic cell, which is twice as large as the crystal's primitive cell and folds its bands.", "The remaining notes are on the crystal's structure and ground state.", "r²SCAN can choose the wrong magnetic order, or give one to a crystal that really has none."], "structure": {"cell": {"a": 12.935, "b": 6.122, "c": 7.37, "beta": 108.73}, "sites": [["Ag", "2a", 0, 0, 0], ["Ag", "4i", 0.2867, 0, 0.1021], ["Ag", "4i", 0.3029, 0, 0.6932], ["Rh", "4h", 0, 0.2516, 0.5], ["F", "4i", -0.0044, 0, 0.3258], ["F", "4i", 0.4956, 0, 0.3204], ["F", "8j", 0.1301, 0.2346, 0.0536], ["F", "8j", 0.1604, 0.2613, 0.5807]], "relaxed_in": "r²SCAN", "starting_structure": "a calculated one from the Alexandria database"}, "values": {"band_gap_eV": 1.88, "gap_type": "indirect", "least_direct_gap_eV": 1.93, "sizes_of_the_largest_moments_within_atomic_spheres_μB": {"Ag": 0.56}}, "ground_state": {"method": "r²SCAN", "program": "dft", "energy_above_hull_meV_per_atom": 56, "band_gap_eV": 0.56, "magnetic_order": "antiferromagnetic"}, "run_times": {"this_property": ["HSE06 single point with band energies (38 atoms, 18 k-points, bands at 8 k-points, spin-polarised): 85 s on 32 vCPUs (AMD EPYC)."]}}